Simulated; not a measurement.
{"formula": "BaMgAgGa2", "space_group": "Imm2", "property": "orbital make-up of the electronic states", "method": {"name": "r²SCAN, with Löwdin's projections of the states", "program": "our DFT code", "known_error": "In our tests on 61 crystals, our DFT code and VASP agreed within 0.05 eV on a centre and 1 point on a share nine times in ten, but another choice of orbitals often changes a share by 10 to 60% of itself, and typically moves a centre by 0.1 eV, or by 0.3 for an early metal's d and 0.7 for a metal's p."}, "notes": ["Our DFT code projects the states on free atoms' orbitals, made orthogonal by Löwdin's method, and our own script averages over energy, so counts and shares are approximate.", "A shell's centre is the mean energy of the middle 80% of its filled states, over all its element's atoms, and its marks are the means around their 10% and 90% points. Its count includes its share of the bonds, so a formally empty shell has one too.", "Energies are from the Fermi level, and states are counted down to −12 eV, or −17 for Ba 5p, Ga 4s and Ga 4p. A shell may have gaps between its marks, so its centre is a mean and needn't be a level. Weight in a distant band can pull a mark far out, and the centre too.", "Densities of states are of both spins, and are converged to about 5%, except beside narrow peaks and in dips. Those at the Fermi level are averaged over about 0.1 eV, so beside a steep edge they take in its tail.", "The rest of the states lies in shells that aren't named, such as most elements' outer s, or in no orbital, as between the atoms. Most metals' empty p shells aren't projected on, so their neighbours' counts and shares take in part of that weight.", "The empty d shell of Ba is projected on for the shares, and not for the counts.", "The d shell of Ba is wide enough to take in part of the neighbours' states, so its weight at the Fermi level can be too high.", "These states are calculated without spin–orbit coupling, which would split Ba 5p."], "values": {"filled_shells": {"Ba 5p": {"electrons_per_atom": 6.0, "centre_eV": -13.61, "lower_mark_eV": -13.7, "upper_mark_eV": -13.1}, "Ag 4d": {"electrons_per_atom": 9.8, "centre_eV": -5.15, "lower_mark_eV": -5.5, "upper_mark_eV": -4.6}, "Ga 4s": {"electrons_per_atom": 1.4, "centre_eV": -6.03, "lower_mark_eV": -8.2, "upper_mark_eV": -2.2}, "Ga 4p": {"electrons_per_atom": 2.8, "centre_eV": -2.18, "lower_mark_eV": -6.4, "upper_mark_eV": -0.4}}, "states_at_the_fermi_level_per_eV_per_atom": 0.5, "mean_states_per_eV_per_atom_in_ranges_from_the_fermi_level": {"−1.5 to 0 eV": 0.5, "−0.3 to 0 eV": 0.49, "0 to 0.3 eV": 0.43, "0 to 1.5 eV": 0.35}, "shares_at_the_fermi_level_percent": {"Ga 4p": 41, "Ba 5d": 32, "Ga 4s": 3, "Ag 4d": 2, "the rest": 22}, "states_at_the_fermi_level_per_eV_per_atom_of_its_element": {"Ba 5d": 0.78, "Ag 4d": 0.044, "Ga 4s": 0.043, "Ga 4p": 0.51}}, "structure": {"cell": {"a": 4.444, "b": 4.63, "c": 11.729}, "sites": [["Ba", "2a", 0, 0, 0], ["Mg", "2b", 0, 0.5, 0.2559], ["Ag", "2a", 0, 0, 0.617], ["Ga", "2a", 0, 0, 0.3818], ["Ga", "2b", 0, 0.5, 0.7532]], "relaxed_in": "r²SCAN", "starting_structure": "a calculated one from the Alexandria database"}, "ground_state": {"method": "r²SCAN", "program": "our DFT code", "energy_above_hull_meV_per_atom": 66, "magnetic_order": "none"}, "notes_on_the_results": {"notes": ["Within 1.5 eV of the Fermi level the density of states, per eV and atom and averaged over about 0.1 eV, is highest (0.60) at −0.70 eV. It stays above half of that from −1.98 to +0.97 eV, which reaches beyond those 1.5 eV. Within 1.5 eV of the Fermi level it is lowest (0.19) at +1.20 eV."]}, "run_times": {"this_property": ["Our DFT code, r²SCAN single point with density of states, 2 runs (5 atoms, 9×9×9 k-mesh, 16×16×16 k-mesh for the density of states): 32 to 36 s each on 16 vCPUs (AMD EPYC).", "Of these, the runs added for the analysis of the shells (methods run: r²SCAN) used 8.5 vCPU-minutes.", "Of these, the runs added for the analysis of the Fermi level (methods run: r²SCAN) used 9.6 vCPU-minutes.", "A calculation may also rest on runs that weren't added for it."]}}